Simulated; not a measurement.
{"formula": "Ba2CuAgN", "space_group": "P2_1/m", "property": "relaxed structure and formation energy", "method": {"name": "r²SCAN+rVV10", "program": "dft"}, "notes": ["A learned potential took the relaxation's first steps, and DFT finished it. No distortion of lower symmetry was looked for, except any that an order of spins or orbitals brings, so the crystal may be unstable against one.", "The hull is built from a list of measured and predicted phases of these elements, in the same method. Most of those were relaxed by a learned potential and then loosely by DFT, which in a few left the potential's cell as it was.", "In our tests the cohesive energies of 22 transition metals missed by 0.4 eV per atom on average, and a compound carries its elements' errors in proportion.", "The states at the Fermi level are averaged over about 0.1 eV.", "A label such as Ba1 counts that element's sites, in the structure's order.", "The formation energy is relative to bcc Ba, fcc Cu, fcc Ag and N₂ molecules.", "Our list of phases has no other structure of this formula, so none was compared."], "structure": {"cell": {"a": 6.918, "b": 4.261, "c": 9.285, "beta": 109.7}, "sites": [["Ba", "2e", 0.1877, 0.25, 0.367], ["Ba", "2e", 0.2162, 0.25, 0.9693], ["Cu", "2e", 0.5369, 0.25, 0.7478], ["Ag", "2e", 0.6757, 0.25, 0.3096], ["N", "2e", 0.8216, 0.25, 0.8337]], "relaxed_in": "r²SCAN+rVV10", "before_relaxation": {"source": "a calculated one from the Alexandria database", "space_group": "P2_1/m", "cell": {"a": 7.158, "b": 4.288, "c": 9.504, "beta": 110.03}, "sites": [["Ba", "2e", 0.1932, 0.25, 0.3696], ["Ba", "2e", 0.2118, 0.25, 0.9686], ["Cu", "2e", 0.5439, 0.25, 0.75], ["Ag", "2e", 0.6767, 0.25, 0.306], ["N", "2e", 0.8224, 0.25, 0.8326]]}}, "values": {"formation_energy_eV_per_atom": -0.335, "energy_above_hull_meV_per_atom": 92, "cohesive_energy_eV_per_atom": 3.65, "band_gap_eV": 0.0, "states_at_fermi_level_per_eV_per_atom": 0.27, "unenhanced_sommerfeld_coefficient_mJ_per_K2_per_mol_of_atoms": 0.63, "density_g_per_cm3": 5.93, "volume_Å3_per_atom": 25.77, "magnetic_order": "none", "dimensions_of_bonding": 3, "is_polar": false, "nearest_neighbours_Å": {"Cu–N": 1.86, "Cu–Ag": 2.54, "Ba–N": 2.59}, "neighbours": {"Ba1": "2 N at 2.82 Å (98° apart), 3 Cu (2 at 3.27 and 1 at 3.55 Å) and 4 Ag (1 at 3.40, 2 at 3.54 and 1 at 3.59 Å)", "Ba2": "3 N (1 at 2.59 and 2 at 2.88 Å), 3 Cu (2 at 3.37 and 1 at 3.50 Å) and 3 Ag (2 at 3.62 and 1 at 3.65 Å)", "Cu": "1 N at 1.86 Å, 2 Ag at 2.54 Å and 6 Ba at 3.27 to 3.55 Å", "Ag": "2 Cu at 2.54 Å (114° apart) and 7 Ba at 3.40 to 3.65 Å", "N": "1 Cu at 1.86 Å and 5 Ba (1 at 2.59, 2 at 2.82 and 2 at 2.88 Å) [NCuBa₅ octahedron, uneven bonds, angles 83 to 98°]"}, "shortest_distances_of_other_pairs_Å": {"Ba–Ba": 3.76}, "lowest_mixture_of_other_formulas": [{"formula": "Ba12N7", "space_group": "P2/m", "share_of_atoms": 0.38, "formation_energy_eV_per_atom": -0.672, "structure_is_from": "our own calculations"}, {"formula": "BaAg2", "space_group": "Imma", "share_of_atoms": 0.3, "formation_energy_eV_per_atom": -0.259, "structure_is_from": "the Materials Project"}, {"formula": "BaCuN", "space_group": "C2/c", "share_of_atoms": 0.18, "formation_energy_eV_per_atom": -0.521, "structure_is_from": "the Materials Project"}, {"formula": "Cu", "share_of_atoms": 0.14}], "energy_above_that_mixture_meV_per_atom": 92}, "notes_on_the_results": {"notes": ["Through its 2 N, Ba1 shares an edge with 1 Ba, and corners with 6 Ba (Ba–N–Ba 96 to 174°). Through its 3 N, Ba2 shares edges with 3 Ba, and corners with 6 Ba (Ba–N–Ba 96 to 174°). That count leaves out Cu and Ag.", "No lower state came from starting with parallel spins.", "Its electrons could fill whole bands, but these overlap the next by at least 1.43 eV."], "on_the_method": {"known_error": "On compounds with a large volume per atom in our tests, it missed measured formation enthalpies by 0.06 eV per atom and volumes by 1.7% on average. Its competing phases and elements may have used any of our builds. Put on one zero, their energies agreed within 0.13 meV per atom in nine of ten, but about one magnetic run in fifty ended in another state."}}, "run_times": {"relaxation_and_ground_state": ["The learned potential PET-MAD, first guess at the structure, which DFT may not use (10 atoms): 12 s on 4 vCPUs (Intel Xeon).", "r²SCAN+rVV10 single point, 2 runs (10 atoms): 12 s (120 k-points, light settings) and 27 s (36 k-points, spin-polarised) on 4 vCPUs.", "r²SCAN+rVV10 single point, 3 runs (10 atoms): from 6 s (120 k-points, spin-polarised, light settings) to 33 s (336 k-points) on 16 vCPUs, summing to 47 s.", "r²SCAN+rVV10 relaxation (10 atoms, 144 k-points, 6 steps): 13 s on 16 vCPUs (AMD EPYC).", "r²SCAN+rVV10 single point with band energies (10 atoms, 168 k-points, bands at 252 k-points): 15 s on 16 vCPUs (AMD EPYC).", "Together these used 23 vCPU-minutes."]}}